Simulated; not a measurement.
{"formula": "FeH2P2O7", "space_group": "C2/c", "property": "lattice thermal conductivity", "of": {"temperature_K": 600}, "method": {"name": "the phonons' Boltzmann equation with three-phonon, four-phonon and isotope scattering but none by spins, and wave-like tunnelling between branches, on forces from r²SCAN+U", "program": "The DFT code, and phono3py 4.13, with our own scripts for the force constants, the four-phonon rates and the isotopes' scattering", "known_error": "In our test of r²SCAN near 300 K on 7 crystals with such strongly damped phonons, it was typically a factor of 1.4 from the measured value, and mostly too low. None of those was a metal or a magnet, or held hydrogen. Our first tests had four-phonon rates from the quartic constants alone. With this record's method, on r²SCAN's or r²SCAN+rVV10's forces from the DFT code, 68 crystals' conductivities near 300 K lay a median of 12% above their measured values, and missed them by a factor of 1.3 on average. Most of those have no molecular ion."}, "notes": ["The crystal is taken as perfectly ordered, and any mixing of its elements on one kind of site, as in a solid solution, would usually lower the conductivity, and greatly if their masses differ widely.", "The conductivity is a mean over directions, for the perfect lattice as it is at 0 K, whether or not that survives to this temperature.", "The force constants were fitted to the forces in 36 randomly displaced supercells, with Born charges found by perturbation theory with PBEsol+U, on the crystal as relaxed in that, with a U of 3.5 eV on Fe.", "The forces are those of the antiferromagnetic state that was calculated, at 0 K. Heat that the spins carry is left out, and so is their scattering of phonons. That scattering would lower the lattice's part, above all where the spins are disordered. In our test at 300 K, MnF₂, MnO and MnTe, and NiO and Fe₂O₃ with a U, came out at 0.7 to 1.4 times their measured conductivities, but Cr₂O₃ at 3.4 times.", "The strongest bonds set the cubic forces' share, which says little of a loosely held atom.", "The carriers' medians are weighted by the heat that each mode carries, and that of the free path needn't be the product of the other two. These medians follow whichever modes still carry the heat, so more scattering can raise them.", "Branches are counted from the lowest at each wavevector.", "The phonons' mesh has 250 wavevectors, and a listed mode's share of the heat is that of all its equivalent wavevectors together. The modes nearest Γ also stand for the longer waves that the mesh misses, so their shares, and those of the lowest frequencies, depend on the mesh.", "Tunnelling between branches is in the conductivity, and is left out of the shares of the heat and of the medians.", "Hydrogen's zero-point motion is large, and its effect on the force constants is left out. In our test, r²SCAN gave LiH 1.5 times its measured conductivity, and NaH 3 times a pressed pellet's.", "An element's sites are numbered in the order in which the structure lists them.", "The heat capacity and the diffusivity too are the vibrations' alone.", "Wavevectors q are in the reciprocal axes of the conventional cell.", "The remaining notes are on the crystal's structure and ground state.", "In our tests on oxides, the gap in r²SCAN with a U missed measured ones by 0.5 eV on average, and was about as often too wide as too narrow.", "r²SCAN+U can choose the wrong magnetic order, or give one to a crystal that really has none."], "caution": "Some of these results are doubtful; see the notes after them.", "values": {"conductivity_W_per_m_K": 2.2, "conductivity_by_axis_W_per_m_K": {"a": 2.3, "b": 2.5, "c": 2.0}, "principal_conductivities_W_per_m_K": [1.6, 2.5, 2.5], "isotopically_pure_conductivity_W_per_m_K": 2.2, "conductivity_in_100_nm_grains_W_per_m_K": 2.0, "conductivity_by_axis_within_one_100_nm_grain_W_per_m_K": {"a": 2.1, "b": 2.3, "c": 1.8}, "frequency_below_which_heat_is_carried_in_100_nm_grains_cm-1": {"50%": 75, "90%": 251}, "percent_of_heat_by_the_lowest_three_branches_in_100_nm_grains": 64, "lattice_thermal_diffusivity_mm2_per_s": 0.71, "isochoric_heat_capacity_MJ_per_m3_K": 3.09, "heat_carriers": {"median_free_path_nm": 7.9, "median_speed_km_per_s": 2.9, "median_lifetime_ps": 2.3, "percent_of_heat_capacity_that_carries_half_the_heat": 0.95}, "frequency_below_which_heat_is_carried_cm-1": {"50%": 69, "90%": 227}, "percent_of_heat_by_frequency_cm-1": {"0 to 100": 70, "100 to 200": 18, "200 to 300": 4, "300 to 400": 1, "400 to 500": 2, "500 to 600": 2, "over 600": 3}, "percent_of_heat_by_branch": {"1": 28, "2": 21, "3": 19, "4": 5, "5": 4, "6": 3, "7 to 72": 21}, "modes_that_carry_the_most_heat": [{"branch": 1, "at": "q = (0, 1/5, 0)", "equivalent_wavevectors": 2, "frequency_cm-1": 27, "speed_km_per_s": 3.1, "lifetime_ps": 21, "percent_of_heat": 3.5}, {"branch": 3, "at": "q = (0, 0, 1/5)", "equivalent_wavevectors": 2, "frequency_cm-1": 37, "speed_km_per_s": 4.9, "lifetime_ps": 8.6, "percent_of_heat": 2.7}, {"branch": 3, "at": "q = (1/5, 0, 0)", "equivalent_wavevectors": 2, "frequency_cm-1": 58, "speed_km_per_s": 6.5, "lifetime_ps": 3.1, "percent_of_heat": 2.4}, {"branch": 2, "at": "q = (1/5, 0, −1/5)", "equivalent_wavevectors": 2, "frequency_cm-1": 36, "speed_km_per_s": 3.1, "lifetime_ps": 14, "percent_of_heat": 2.2}, {"branch": 3, "at": "q = (0, 1/5, 0)", "equivalent_wavevectors": 2, "frequency_cm-1": 54, "speed_km_per_s": 5.8, "lifetime_ps": 3.6, "percent_of_heat": 2.1}, {"branch": 1, "at": "q = (1/5, 1/5, 1/5)", "equivalent_wavevectors": 4, "frequency_cm-1": 49, "speed_km_per_s": 4.0, "lifetime_ps": 5.3, "percent_of_heat": 2.0}, {"branch": 1, "at": "q = (0, 1/5, 1/5)", "equivalent_wavevectors": 4, "frequency_cm-1": 35, "speed_km_per_s": 3.0, "lifetime_ps": 7.8, "percent_of_heat": 2.0}, {"branch": 2, "at": "q = (0, 1/5, 1/5)", "equivalent_wavevectors": 4, "frequency_cm-1": 40, "speed_km_per_s": 3.9, "lifetime_ps": 4.6, "percent_of_heat": 1.9}], "heat_capacity_weighted_anharmonic_linewidth_percent_of_frequency": 5.4, "that_linewidth_without_four_phonon_scattering_percent": 3.4, "cubic_forces_at_classical_thermal_displacements_percent_of_harmonic": 19, "four_phonon_percent_of_heat_carrying_phonons_scattering": 14, "tunnelling_percent_of_conductivity": 34}, "structure": {"cell": {"a": 7.083, "b": 7.772, "c": 9.314, "beta": 101.14}, "sites": [["Fe", "4a", 0, 0, 0], ["H", "8f", 0.1978, 0.2974, 0.1388], ["P", "8f", 0.1697, 0.3739, 0.6865], ["O", "4e", 0, 0.5341, 0.25], ["O", "8f", 0.0955, 0.216, 0.6046], ["O", "8f", 0.177, 0.1758, 0.1725], ["O", "8f", 0.2486, 0.0138, 0.8945]], "relaxed_in": "r²SCAN+U (U = 2.5 eV on Fe)", "starting_structure": "a guess, made by putting other elements into another crystal's structure, and relaxing or resizing it with learned potentials"}, "ground_state": {"method": "r²SCAN+U", "program": "dft", "energy_above_hull_meV_per_atom": 0, "magnetic_order": "antiferromagnetic"}, "notes_on_the_results": {"notes": ["The isotopes' scattering is by Tamura's formula, with each atom's density of modes from our own sum over 13,888 wavevectors, in place of phono3py's widths.", "The four-phonon rates are our own sum of the golden rule. Beside the quartic constants, their amplitude has the cubic ones in second order, which cancel much of the quartic term where stiff bonds swing.", "Resonances, which the three-phonon rates already count, are subtracted from the four-phonon ones, and a rate that then falls below zero is set to zero.", "The direction of the lowest principal value lies 28° from the normal to a and b.", "The conductivity would be 13% higher without four-phonon scattering, and 1% higher in the relaxation-time approximation.", "Our own correction for the longest sound waves, which phono3py's mesh samples poorly, gives 10% of the conductivity.", "The grains' walls are taken to scatter every phonon. The conductivity in grains includes 0.75 W/(m K) of tunnelling, which was calculated again with the walls' scattering added to the modes' widths. The values by axis within one grain include tunnelling.", "Tunnelling isn't calculated again for the mean values without four-phonon scattering and with one isotope of each element, but is held at 0.75 W/(m K).", "By the fitted force constants, the lowest optical mode at Γ is 100 cm⁻¹, with 69% of its kinetic energy on O (27% on O2 and 19% on O3) and 30% on P; and the lowest mode of the waves that double the cell, at q = (0, 0, 1/2), is 60 cm⁻¹, with 54% of its kinetic energy on O (16% on O3 and 15% on O4), 29% on P and 17% on Fe. A mode can be low because its atoms are heavy, so these shares needn't show which atom is held most loosely.", "At 600 K its phonons are strongly damped. Heat then also shifts their frequencies, which is left out, and can change the value by a third or more.", "A separate calculation of its harmonic spectrum, by frozen waves, found no imaginary mode at its own wavevectors."]}, "run_times": {"this_property": ["Drawing of randomly displaced supercells: 3 s on 4 vCPUs (AMD EPYC).", "r²SCAN+U single point, 40 runs (spin-polarised): from 55 s (144 atoms, 2 k-points) to 20 min (240 atoms, 4 k-points) on 16 vCPUs, summing to 2.7 h.", "PBEsol+U single point, 3 runs (48 atoms, spin-polarised): from 10 s (24 k-points) to 31 s (72 k-points) on 16 vCPUs, summing to 57 s.", "PBEsol+U search for the lowest filling of the orbitals (48 atoms, 6 k-points, spin-polarised, light settings): 84 s on 4 vCPUs (Intel Xeon).", "PBEsol+U relaxation (48 atoms, 24 k-points, spin-polarised, 9 steps): 21 s on 16 vCPUs (AMD EPYC).", "PBEsol+U single point with band energies, 2 runs (48 atoms, 72 k-points, spin-polarised): 17 s (bands at 10 k-points) and 55 s (bands at 74 k-points) on 16 vCPUs.", "PBEsol+U DFPT permittivity and Born charges with their ground state (48 atoms, 24 k-points, further k-points of its own for the field's response, spin-polarised): 2.8 min on 16 vCPUs (Intel Xeon).", "phono3py and our own script, phonon Boltzmann transport with three-phonon scattering and randomly sampled four-phonon processes, after a fit of force constants to given forces (24 atoms, 250 three-phonon q-points): 29 min on 16 vCPUs (Intel Xeon).", "Together these used 52 vCPU-hours."]}}